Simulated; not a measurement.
{"formula": "RbPbSb", "space_group": "P6_3mc", "property": "band gap", "method": {"name": "HSE06, without phonons or spin–orbit coupling, but for the values that name the coupling", "program": "dft", "known_error": "In our tests on 56 compounds of Tl, Pb or Bi, HSE06 without spin–orbit coupling missed the measured gap by 0.5 eV on average, and was usually too wide."}, "notes": ["HSE06's band edges were sought on its k-mesh, at points where the ground state's bands lie at or near their edges, and where its own levels pointed to a narrower gap. So a place that symmetry doesn't fix is usually taken from those bands, and is only rough.", "The change that spin–orbit coupling makes to the gap is from HSE06 made self-consistent with it.", "The gap with the coupling is the one to compare with measurement.", "In our tests on 16 gaps under 4 eV, HSE06 with the coupling was 0.2 eV narrower than measured on average, and it can be 1 eV narrower in an ionic crystal.", "Coordinates of k are in the reciprocal axes of the conventional cell.", "The remaining notes are on the crystal's structure and ground state.", "The ground state's two gaps alone don't show whether spin–orbit coupling has inverted the bands."], "caution": "Some of these results are doubtful; see the notes after them.", "values": {"band_gap_eV": 0.64, "gap_type": "indirect", "valence_top_at": "near k = (0.06, 0.04, 0)", "conduction_bottom_at": "Γ", "least_direct_gap_eV": 0.82, "least_direct_gap_at": "near k = (0.06, 0, 0)", "band_gap_with_spin_orbit_eV": 0.27, "gap_type_with_spin_orbit": "indirect, but nearly direct", "least_direct_gap_with_spin_orbit_eV": 0.3}, "structure": {"cell": {"a": 4.569, "c": 13.174}, "sites": [["Rb", "2b", "1/3", "2/3", 0], ["Pb", "2a", 0, 0, 0.2063], ["Sb", "2b", "1/3", "2/3", 0.315]], "relaxed_in": "r²SCAN+rVV10", "starting_structure": "a calculated one, made by putting other elements into a structure from the Materials Project or the Crystallography Open Database and relaxing it with the learned potential PET-OMat"}, "ground_state": {"method": "r²SCAN+rVV10", "program": "dft", "energy_above_hull_meV_per_atom": 0, "band_gap_eV": 0.55, "band_gap_with_spin_orbit_eV": 0.22, "magnetic_order": "none"}, "notes_on_the_results": {"notes": ["At their nearest, the two edges' k-points lie 0.15 Å⁻¹ apart.", "In so narrow a gap the coupling may have inverted the bands, which this calculation doesn't check."]}, "run_times": {"this_property": ["HSE06 single point with band energies, 2 runs (6 atoms): 21 s (54 k-points, bands at 4 k-points) and 22 s (72 k-points, bands at 3 k-points) on 16 vCPUs (AMD EPYC).", "HSE06+SOC single point with band energies, 5 runs (6 atoms, 54 k-points): from 2.7 min (bands at 4 k-points) to 7.1 min (bands at 14 k-points) on 16 vCPUs (AMD EPYC), summing to 27 min.", "Together these used 7.4 vCPU-hours."]}}